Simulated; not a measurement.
{"formula": "RhF5", "space_group": "C2/c", "property": "refractive index and optical absorption", "method": {"name": "r²SCAN+rVV10 by independent particles, moved to HSE06's gap, without excitons, local fields, phonons or spin–orbit coupling", "program": "dft", "known_error": "We have no test on magnets, and in our tests on 54 other crystals with direct gaps over 1.2 eV, it missed the refractive index measured below the gap by 3% on average."}, "notes": ["The onsets share the error of HSE06's gap. In our one test on a magnet of a 4d or 5d metal HSE06's gap was about 2 eV wider than the measured one, and in 44 magnetic insulators of 3d metals it missed by 0.7 eV on average.", "The remaining notes are on the crystal's structure and ground state.", "Without a U, the gap in r²SCAN+rVV10 of a compound with moments on an open d shell can be several times too narrow.", "r²SCAN+rVV10 can choose the wrong magnetic order, or give one to a crystal that really has none."], "caution": "Some of these results are doubtful; see the notes after them.", "structure": {"cell": {"a": 9.41, "b": 4.805, "c": 7.092, "beta": 112.27}, "sites": [["Rh", "4a", 0, 0, 0], ["F", "4e", 0, 0.1729, 0.25], ["F", "8f", 0.0952, 0.3147, 0.9537], ["F", "8f", 0.1911, 0.1445, 0.6386]], "relaxed_in": "r²SCAN+rVV10", "starting_structure": "a calculated one from the Alexandria database"}, "values": {"refractive_index_at_long_wavelengths": 2.18, "electronic_permittivity": 4.75, "refractive_index_at_589_nm": 2.18, "refractive_index_at_589_nm_by_polarisation": {"at 53° from a": 1.93, "along b": 2.24, "at 30° from c": 2.34}, "birefringence_at_long_wavelengths": 0.226, "birefringence_at_589_nm": 0.413, "abbe_number": null, "onset_of_direct_absorption_at_1_per_μm_eV": 1.75, "onset_above_band_gap_eV": 0.01, "onset_of_direct_absorption_at_10_per_μm_eV": 1.77, "direct_absorption_at_589_nm_per_μm": 0.18, "efficiency_of_an_ideal_solar_cell_0.5_μm_thick_by_direct_absorption_percent": 22.1}, "ground_state": {"method": "r²SCAN+rVV10", "program": "dft", "energy_above_hull_meV_per_atom": 39, "magnetic_order": "antiferromagnetic"}, "notes_on_the_results": {"notes": ["Every transition is moved up by 1.46 eV, which makes the least direct gap 1.75 eV, as in HSE06. That is also its band gap, to within 0.02 eV.", "The transition across r²SCAN+rVV10's least direct gap is forbidden or nearly so: its Kane energy 2|p|²/m is under 0.01 eV. No transition at that point up to 3.0 eV higher has a mean Kane energy of 1 eV. But absorption is strong just above that gap, so the transition across the least direct gap doesn't describe the edge.", "The polarisations' onsets lie close together: their spread, from where one reaches 1 per μm to where all do, is 0.02 eV.", "Up to 9 eV, the mean ε₂, smoothed by 0.1 eV, has 7 peaks, of which the lowest in energy and the most prominent are 2.4 at 1.9 eV, 1.8 at 2.4 eV, 6.8 at 4.3 eV and 7.8 at 8.6 eV.", "Light of 589 nm lies above the direct gap, so the index there is the real part of a complex one, which we haven't tested and which can change fast with the wavelength. The mean index doesn't rise from 656 nm to 486, where it is 2.13 and 2.08, so it has no Abbe number.", "Sunlight (AM1.5G) offers 21.5 mA/cm² above the band gap of 1.74 eV, of which a film 500 nm thick on a mirror, with no reflection at its front, absorbs 16.8. With only the radiative loss of a perfect absorber with that gap, a film's efficiency would be 22.1%. That is as uncertain as the absorption near the edge.", "The shift exceeds the gap that it corrects, so the strength of the absorption near the edge is uncertain. Where that absorption is strong, the index is uncertain too, even at long wavelengths. In a magnet one shift for all transitions is crude, and those within an ion's own shell, which colour many such crystals, are missing. Local fields would lower the index and the absorption most for light polarised perpendicular to its chains.", "The remaining notes are on the crystal's structure and ground state.", "The crystal lies 39 meV per atom above another structure of this formula, a measured one (COD 4343680) in space group P2_1/c.", "The ground state leaves out spin–orbit coupling, which is strong on Rh, and can change or remove the moments, and with them the order and any gap."]}, "run_times": {"this_property": ["HSE06 single point with band energies (24 atoms, 45 k-points, bands at 9 k-points, spin-polarised): 90 s on 16 vCPUs (AMD EPYC).", "r²SCAN+rVV10 single point with independent-particle optics (24 atoms, 300 k-points, 150-point k-mesh for the optics, 191 bands, k·p interpolation between the k-points, spin-polarised): 2.1 min on 16 vCPUs (AMD EPYC).", "r²SCAN+rVV10 single point with independent-particle optics (24 atoms, 300 k-points, 1 k-point for the optics, 48 empty bands, spin-polarised): 66 s on 16 vCPUs (AMD EPYC).", "Together these used 75 vCPU-minutes."]}}